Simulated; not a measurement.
{"capacitor": "A film of polar (Pca2₁) HfO₂ (001), 8 cation planes thick, at the polar bulk's lattice, between V-ended VN(111) electrodes", "model": "It's a periodic stack at 0 K, which starts as one domain with abrupt, coherent interfaces, though the search may move their outermost anions. One slab of the electrode joins the film's top to the next image's bottom, which shorts the capacitor. The cell's area is 78.5 Å², each plane has 6 of the film's cations, and the electrodes are strained onto it. Unless a change is named, the film starts stoichiometric, with each face ending in half of a plane of O, one for each outermost cation. Polarisation is counted from the cubic fluorite's, with every O kept between its two planes of cations.", "method": "Plane-wave PAW DFT in VASP 6.6.1 at 520 eV, with 2 irreducible k-points, Gaussian smearing of 0.15 eV and no spin. For each face the learned potential PET-MAD proposed structures, from a basin-hopping search of the registry and the outermost atoms' places, at one orientation of the electrode. Where it found several low ones, they were ranked by three DFT steps each, in a film of 6 cation planes whose middle was held as in the bulk. The whole stack's atoms and its third cell vector were then relaxed in r²SCAN+rVV10, with PET-MAD proposing the steps. Every other method is a single point on that structure. A barrier is the distance from the Fermi level to the film's band edge, extrapolated to its outermost cations along the straight line of the electrostatic potential at its middle's atoms, whose slope is the field. In a polar (001) fluorite that line is fitted with a tail from each face, which falls to 31% a plane, so its field is the one that the middle would have without the faces' distortions. r²SCAN+rVV10's edges are those of a crystal that repeats the film's middle, on a Γ-centred mesh and without spin–orbit coupling. Each other method's edges are those, moved by its difference from r²SCAN+rVV10 in the bulk. r²SCAN+rVV10, PBEsol, LDA and RPBE, whose gaps are too small, are each self-consistent in the whole stack. The values with HSE06's edges keep r²SCAN+rVV10's potential and Fermi level in the stack. The polarisation is the Berry phase of the crystal that repeats the middle, and the displacement field adds the electrons' response to the film's field, by PBEsol's optical permittivity. A layer's offset is null where it lacks a fifth or more of the bulk's anions. A contact is a pair within 1.2 times the sum of its covalent radii, and isn't a bond where anions lie between two metals.", "known_errors": "These ideal interfaces miss our marks against measured ones, which are rough, oxidised and full of defects. Our 52 barriers with HSE06's edges are a mean of 0.6 eV (28%) off, counting three that we couldn't calculate as wholly wrong, and their changes between electrodes 0.47 eV (94%), with 71% of signs right. In GaN the Fermi level always came out too near the valence band, by up to 1.2 eV. In our own tests, HSE06 in the whole stack differed from its edges alone by a mean of 0.15 eV, and by up to 0.7 (25%). An electrode twice as thick moved two stacks' barriers by up to 0.07 eV (3%), and Quantum ESPRESSO matched VASP's PBEsol barriers to a mean of 0.01 eV (under 1%). The barriers' changes on switching also miss our mark. Eight are a mean of 0.7 eV (130%) from measured ones, which is worse than guessing no change. SrRuO₃'s screening length on BaTiO₃ is 2.1 and 3.4 times two measured ones. An electrode twice as thick moved two stacks' changes by 0.05 eV (14 and 10%). Faces of nearly the same energy can have very different barriers, and the search can miss a lower one. Between HfO₂, Hf₀.₅Zr₀.₅O₂ and ZrO₂ on one electrode, beyond the usual shift between those films, 30% of the barriers differed by over 0.25 eV (14% of their mean), and the worst by 2.5 eV, which can reverse the change on switching. So such a difference may come from the face that was found, and not from the film or electrode.", "numerical_checks": "The relaxation took 23 DFT points, and left a largest force of 0.033 eV/Å. With the faces' tails fitted, r²SCAN+rVV10's voltage across the film, as the top's barrier less the bottom's, is 0.51 V, where a plain line gives 0.33. A single point with spin ended with moments of up to 1.48 µB, on V, and an energy 2.260 eV a cell lower. A finer k-mesh moves PBEsol's barriers by up to 0.005 eV (0.1% of its gap), and the voltage across the film from 0.496 to 0.491 V (by 1%). Spin moves r²SCAN+rVV10's barriers by up to 0.044 eV (0.9% of its gap), and the voltage across the film from 0.512 to 0.518 V (by 1%).", "the_film's_bulk": {"lattice": "stress-free", "atoms_in_its_cell": 12, "that_cell's_r²SCAN+rVV10_edges_A": [5.221, 5.012, 5.035], "angles_deg": [90.0, 90.0, 90.0], "gaps_eV": {"r²SCAN+rVV10": 4.95, "PBEsol": 4.36, "LDA": 4.28, "RPBE": 4.54, "TASK": 5.82, "HSE06": 6.12}, "the_polar_phase's_r²SCAN+rVV10_polarisation_across_the_film_uC_per_cm2": 54.8, "its_PBEsol_optical_permittivity": 5.0}, "the_electrodes": {"crystal": "rock-salt VN", "face": "V-ended VN(111)", "r²SCAN+rVV10_bulk_a_b_c_A": [4.097, 4.097, 4.097], "principal_strains_to_fit_the_film_percent": [4.1, 3.8], "atomic_planes": 9, "atoms_in_its_first_plane": {"V": 10}}, "on_switching": {"about": "The downward state is the upward one inverted. Each polarity has its own lowest interfaces, so these include any change in their bonding or registry, which a real electrode may not follow. The effective screening length is ε₀ times the barrier's change over the displacement field's, and is negative where that bonding outweighs the imperfect screening.", "either_electrode": {"electron_barrier_with_the_polarisation_pointing_away_less_towards_it_eV": {"r²SCAN+rVV10": -0.51, "PBEsol": -0.5, "LDA": -0.5, "RPBE": -0.49, "the_methods_agree_in_sign": "yes", "PBEsol_on_a_finer_k-mesh": -0.49, "r²SCAN+rVV10_with_spin": -0.52}, "r²SCAN+rVV10_effective_screening_length_A": -0.038}}, "polarised_upwards": {"outcome": "It stays polar, with 107% of the bulk's polarisation across its middle.", "between_the_outermost_cation_planes_A": 17.52, "barriers_at_the_bottom_and_top_eV": {"HSE06's edges on r²SCAN+rVV10's line-up": {"for_electrons": [1.88, 2.4], "for_holes": [4.28, 3.77]}, "r²SCAN+rVV10": {"for_electrons": [1.46, 1.97], "for_holes": [3.53, 3.02]}, "PBEsol": {"for_electrons": [1.23, 1.72], "for_holes": [3.18, 2.68]}, "LDA": {"for_electrons": [1.16, 1.66], "for_holes": [3.16, 2.67]}, "RPBE": {"for_electrons": [1.35, 1.85], "for_holes": [3.24, 2.74]}, "PBEsol_on_a_finer_k-mesh": {"for_electrons": [1.23, 1.72], "for_holes": [3.18, 2.68]}, "r²SCAN+rVV10_with_spin": {"for_electrons": [1.42, 1.93], "for_holes": [3.58, 3.06]}}, "upward_field_in_the_film_MV_per_cm": {"r²SCAN+rVV10": 2.9, "PBEsol": 2.8, "LDA": 2.8, "RPBE": 2.8}, "r²SCAN+rVV10_in_the_middle": {"upward_polarisation_of_its_structure_at_no_field_uC_per_cm2": 58.6, "upward_displacement_field_uC_per_cm2": 59.9, "strain_across_the_film_percent": -0.3}, "r²SCAN+rVV10_cation_planes_from_the_bottom": {"height_A": [0.0, 2.48, 5.0, 7.51, 10.03, 12.53, 15.03, 17.52], "cations'_offset_above_their_layer's_anions_A": [null, 0.29, 0.3, 0.31, 0.31, 0.31, 0.31, null], "that_offset_in_the_bulk_A": [0.29, 0.29, 0.29, 0.29, 0.29, 0.29, 0.29, 0.29], "states_at_the_Fermi_level_per_eV_and_cation": [0.095, 0.004, 0.00038, 3.4e-05, 5.7e-05, 0.00066, 0.0086, 0.16], "cations'_mean_Bader_charge_e": [2.35, 2.66, 2.66, 2.66, 2.66, 2.66, 2.65, 2.15]}, "r²SCAN+rVV10_interfaces": {"bottom": {"outermost_cations_to_the_electrode's_first_plane_A": 2.77, "that_plane's_buckling_A": 0.27, "outermost_non-metals'_heights_beyond_those_cations_A": {"O": [1.35, 1.36, 1.41, 1.43, 1.69, 1.72]}, "contacts_from_the_film_to_the_electrode": [{"pair": "O–V", "per_nm2": 22.9, "shortest_and_mean_A": [2.0, 2.17]}, {"pair": "Hf–V", "per_nm2": 25.5, "shortest_and_mean_A": [2.84, 3.39]}], "Bader_charge_of_the_electrode's_nearer_half_e_per_nm2": 4.69, "outermost_non-metals'_mean_Bader_charges_e": {"O": -1.34}, "search": "PET-MAD relaxed 192 structures, and DFT tried 4. In J/m² over the chosen one they had 0.00, 0.04, 0.14, 0.08 in r²SCAN+rVV10, roughly, and 0.00, 0.01, 0.03, 0.05 on PET-MAD."}, "top": {"outermost_cations_to_the_electrode's_first_plane_A": 2.48, "that_plane's_buckling_A": 0.3, "outermost_non-metals'_heights_beyond_those_cations_A": {"O": [0.33, 0.33, 0.52, 0.52, 0.94, 0.97]}, "contacts_from_the_film_to_the_electrode": [{"pair": "O–V", "per_nm2": 10.2, "shortest_and_mean_A": [1.95, 2.09]}, {"pair": "Hf–V", "per_nm2": 25.5, "shortest_and_mean_A": [2.72, 3.14]}], "Bader_charge_of_the_electrode's_nearer_half_e_per_nm2": 1.63, "outermost_non-metals'_mean_Bader_charges_e": {"O": -1.32}, "search": "PET-MAD relaxed 192 structures, and DFT tried 4. In J/m² over the chosen one they had 0.00, 0.33, 0.30, 0.12 in r²SCAN+rVV10, roughly, and 0.00, 0.05, 0.06, 0.08 on PET-MAD."}}, "r²SCAN+rVV10_structure": {"formula": "O96Hf48V50N40", "cell_A": [[5.221, 0.0, 0.0], [0.0, 15.035, 0.0], [0.246, 5.973, 31.64]], "only_these_atoms_are_printed": "those from 0.7 Å inside the outermost cations' planes to 3.7 Å outside", "atoms_x_y_z_A": "N 4.87 10.07 -3.68; N 2.42 11.54 -3.68; N 2.24 2.44 -3.67; N 4.90 12.98 -3.56; N 2.31 14.61 -3.55; V 0.69 5.63 -2.92; V 3.37 6.91 -2.91; V 0.82 8.68 -2.87; V 3.40 3.89 -2.85; V 0.65 11.46 -2.73; V 3.26 1.12 -2.73; V 0.56 14.48 -2.71; V 3.16 13.08 -2.69; V 2.97 10.00 -2.66; V 0.33 2.49 -2.65; O 1.67 7.03 -1.72; O 4.29 5.51 -1.69; O 1.36 9.96 -1.43; O 3.95 2.59 -1.41; O 3.93 8.58 -1.36; O 1.30 3.91 -1.35; Hf 5.02 9.92 -0.04; Hf 2.40 2.56 -0.03; Hf 5.05 14.98 -0.01; Hf 2.44 12.52 0.00; Hf 2.55 7.55 0.03; Hf 5.15 4.90 0.04; O 3.33 0.90 0.69; O 0.72 11.57 0.70; Hf 2.89 14.88 17.48; Hf 0.28 12.64 17.49; Hf 0.08 7.52 17.51; Hf 2.69 4.95 17.53; Hf 2.79 9.91 17.53; Hf 0.17 2.57 17.56; O 1.96 6.81 17.84; O 4.58 5.65 17.84; O 1.67 1.33 18.04; O 4.31 11.14 18.04; O 1.68 11.42 18.46; O 4.24 1.06 18.48; V 1.92 6.93 19.84; V 4.45 5.55 19.84; V 1.88 13.03 19.90; V 4.51 14.41 19.95; V 1.74 1.04 19.97; V 4.40 11.44 19.97; V 4.44 8.40 20.10; V 1.87 9.97 20.10; V 4.48 2.52 20.13; V 1.82 4.02 20.14; N 2.68 14.57 20.85; N 2.69 2.49 20.90; N 0.10 9.99 20.90; N 0.17 12.87 20.93; N 0.12 0.93 20.94; N 2.65 8.44 20.94; N 0.17 6.88 20.95; N 2.77 11.49 20.96; N 0.02 4.02 20.98; N 2.76 5.48 20.99"}}, "run_times": ["r²SCAN+rVV10 relaxation of the film's bulk crystal in VASP (12 atoms): 678 s on 32 vCPUs (AMD EPYC).", "r²SCAN+rVV10, PBEsol, LDA, RPBE, TASK band edges of the film's bulk crystal in VASP (12 atoms): 100 s on 32 vCPUs (AMD EPYC).", "HSE06 band edges of the film's bulk crystal in VASP (12 atoms): 1,671 s on 32 vCPUs (AMD EPYC).", "r²SCAN+rVV10 Berry phases and PBEsol optical permittivity of the film's bulk crystal in VASP (12 atoms): 1,045 s on 32 vCPUs (AMD EPYC).", "r²SCAN+rVV10 relaxation of an electrode's bulk crystal in VASP (8 atoms): 736 s on 16 vCPUs (AMD EPYC).", "search for an interface's structure with the learned potential PET-MAD, 2 runs (162 atoms): 760 to 975 s each on 32 vCPUs (Intel Xeon).", "first relaxation of a capacitor with the learned potential PET-MAD, 8 runs (198 to 234 atoms): 18 to 40 s each on 8 vCPUs (AMD EPYC, Intel Xeon).", "r²SCAN+rVV10 relaxation of a capacitor in VASP, with steps from PET-MAD, 9 runs (198 to 234 atoms): 2,590 to 13,215 s each on 32 vCPUs (AMD EPYC, Intel Xeon).", "r²SCAN+rVV10 single point of a capacitor in VASP, with Bader charges by critic2 (234 atoms): 3,654 s on 32 vCPUs (AMD EPYC).", "PBEsol, LDA, RPBE single points of a capacitor in VASP (234 atoms): 4,508 s on 32 vCPUs (AMD EPYC).", "PBEsol single point of a capacitor in VASP (234 atoms): 3,168 s on 32 vCPUs (Intel Xeon).", "r²SCAN+rVV10 single point of a capacitor with spin in VASP (234 atoms): 8,131 s on 32 vCPUs (AMD EPYC).", "single points of a capacitor in VASP, with no result: 2,079 s on 32 vCPUs (Intel Xeon).", "r²SCAN+rVV10 band edges and Berry phase of a crystal that repeats the film's middle in VASP (12 atoms): 83 s on 32 vCPUs (AMD EPYC)."]}